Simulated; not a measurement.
{"formula": "YPd3S4", "space_group": "Pm-3n", "property": "surface energy and work function", "of": {"face": "(1 1 0)", "terminations": ["half a plane of Pd, with PdS2 at 1.18 Å beneath it as cut", "half a plane of Pd, with YS2 at 1.18 Å beneath it as cut"]}, "method": {"name": "r²SCAN on a slab", "program": "dft", "known_error": "In our r²SCAN tests, work functions were 0.2 eV too low on average and up to 0.7 (37 faces of 16 crystals), and five elements' mean surface energies within 21% of measurement; compounds' are untested."}, "notes": ["The surface stress is rough: in our test on one face of a metal, it went from 0.8 to 1.9 N/m with the mesh and the thickness.", "The cut leaves half of one plane on each side, and a face that ends in a whole plane can have very different values.", "The cut breaks 9.5 Pd–S (2.36 Å) and 6.4 Y–S (2.89 Å) bonds per nm², for the two new faces together.", "The slab's two sides differ, so its energy and stress are their means, and any pair of numbers is in the order of the terminations.", "The slab is bare and stoichiometric. A learned potential (PET-OMat) chose its cut and starting positions, from which r²SCAN relaxed it, with its middle held. A reconstruction may have been missed, and no other thickness was tried."], "caution": "Some of these results are doubtful; see the notes after them.", "values": {"mean_surface_energy_J_per_m2": 0.89, "work_function_eV": [5.18, 4.2], "mean_tensile_surface_stress_averaged_over_directions_N_per_m": 1.1, "outer_atoms_move_out_from_slab_middle_A": [{"Pd": -0.78}, {"Pd": -1.86}]}, "structure": {"cell": {"a": 6.672}, "sites": [["Y", "2a", 0, 0, 0], ["Pd", "6c", 0.25, 0, 0.5], ["S", "8e", 0.25, 0.25, 0.25]], "relaxed_in": "r²SCAN", "starting_structure": "a calculated one from the Materials Project", "slab": {"atoms": 48, "thickness_A": 14.2, "surface_cell": {"a": 6.67, "b": 9.44, "gamma": 90.0}}}, "ground_state": {"method": "r²SCAN", "program": "dft", "energy_above_hull_meV_per_atom": 4, "magnetic_order": "none"}, "notes_on_the_results": {"notes": ["Relaxing forms new Pd–S bonds of 2.53 Å in place of severed ones.", "It moves Pd atoms by up to 1.9 Å, so the values are of a face that has rearranged, and may no longer end as it was cut.", "Another cut of this face gives 0.96 J/m², as the mean of its two sides.", "Another cut of this face gives 0.92 J/m²."]}, "run_times": {"this_property": ["The learned potential PET-OMat, first guess at the structure, which DFT may not use (16 atoms): 8 s on 4 vCPUs (Intel Xeon).", "The learned potential PET-OMat, screening and relaxations of candidate slabs, 4 runs (at most 112 atoms): from 97 s (1 face) to 5.7 min (7 faces) on 16 vCPUs, summing to 12 min.", "r²SCAN relaxation in a fixed cell, 6 runs (cell with vacuum): from 44 s (48 atoms, 16 k-points, 5 steps) to 5.2 min (96 atoms, 12 k-points, 5 steps) on 16 vCPUs (Intel Xeon), summing to 18 min.", "r²SCAN single point, 8 runs: from 21 s (16 atoms, 756 k-points) to 3.5 min (64 atoms, 45 k-points, cell with vacuum) on 16 vCPUs, summing to 16 min.", "r²SCAN single point, 2 runs: 3.2 min (16 atoms, 612 k-points) and 8.4 min (32 atoms, 408 k-points) on 4 vCPUs (Intel Xeon).", "Together these used 13 vCPU-hours.", "These runs were for 6 cuts of its faces together."]}}